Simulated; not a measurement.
{"formula": "Au2InGa3", "space_group": "P-1", "property": "relaxed structure and formation energy", "method": {"name": "r²SCAN", "program": "our DFT code", "known_error": "On alloys and other crystals with few anions or none in our tests, it missed measured formation enthalpies by 0.05 eV per atom and volumes by 1.5% on average. Its competing phases and elements may have used any of our builds. Put on one zero, their energies agreed within 0.13 meV per atom in nine of ten, but about one magnetic run in fifty ended in another state."}, "notes": ["The values with spin–orbit coupling rest on a further run, with no atom moved. All the others leave it out. In our tests on six compounds, our DFT code and VASP differed by 0.01 eV per atom on average in the coupling's effect on the formation energy.", "The hull is built from a list of measured and predicted phases of these elements, in the same method. Most of those were relaxed by a learned potential and then loosely by DFT, which in a few left the potential's cell as it was.", "In our tests the cohesive energies of 22 transition metals missed by 0.4 eV per atom on average, and a compound carries its elements' errors in proportion.", "The states at the Fermi level are averaged over about 0.1 eV.", "A label such as Au1 counts that element's sites, in the structure's order.", "The formation energy is relative to fcc Au, tetragonal In and α-Ga."], "structure": {"cell": {"a": 3.912, "b": 8.271, "c": 8.328, "alpha": 61.37, "beta": 80.84, "gamma": 89.52}, "sites": [["Au", "2i", 0.0015, 0.308, -0.0046], ["Au", "2i", 0.3288, 0.7823, 0.4465], ["In", "2i", 0.3988, 0.3745, 0.2204], ["Ga", "2i", 0.1451, 0.9685, 0.6571], ["Ga", "2i", 0.1662, 0.3983, 0.6352], ["Ga", "2i", 0.4522, 0.8333, 0.1022]], "relaxed_in": "r²SCAN", "before_relaxation": {"source": "a calculated one from the Alexandria database", "space_group": "P-1", "cell": {"a": 3.941, "b": 8.386, "c": 8.524, "alpha": 62.94, "beta": 76.66, "gamma": 89.45}, "sites": [["Au", "2i", 0.0003, 0.3122, 0.0002], ["Au", "2i", 0.2845, 0.7886, 0.4422], ["In", "2i", 0.3814, 0.375, 0.2321], ["Ga", "2i", 0.1696, 0.9662, 0.6628], ["Ga", "2i", 0.1807, 0.4016, 0.6337], ["Ga", "2i", 0.4466, 0.8326, 0.0969]]}}, "values": {"formation_energy_eV_per_atom": -0.146, "energy_above_hull_meV_per_atom": 101, "cohesive_energy_eV_per_atom": 3.11, "band_gap_eV": 0.0, "states_at_fermi_level_per_eV_per_atom": 0.32, "unenhanced_sommerfeld_coefficient_mJ_per_K2_per_mol_of_atoms": 0.75, "density_g_per_cm3": 10.24, "volume_Å3_per_atom": 19.4, "magnetic_order": "none", "formation_energy_with_spin_orbit_eV_per_atom": -0.16, "band_gap_with_spin_orbit_eV": 0.0, "states_at_fermi_level_with_spin_orbit_per_eV_per_atom": 0.32, "dimensions_of_bonding": 3, "is_polar": false, "nearest_neighbours_Å": {"Ga–Ga": 2.44, "Au–Ga": 2.57, "Au–In": 2.83}, "neighbours": {"Au1": "4 Ga at 2.57 to 2.69 Å, 4 In at 2.86 to 3.14 Å and 1 Au at 3.21 Å", "Au2": "7 Ga at 2.65 to 2.85 Å and 2 In at 2.83 and 3.40 Å", "In": "6 Au at 2.83 to 3.40 Å, 7 Ga at 3.16 to 3.56 Å and 1 In at 3.20 Å", "Ga1": "4 Au at 2.65 to 2.85 Å, 1 Ga at 2.84 Å and 2 In at 3.16 and 3.20 Å", "Ga2": "4 Ga at 2.62 to 3.05 Å, 4 Au (1 at 2.66, 1 at 2.69 and 2 at 2.81 Å) and 2 In at 3.28 and 3.33 Å", "Ga3": "3 Ga (1 at 2.44, 1 at 2.77 and 1 at 2.95 Å), 3 Au (1 at 2.57, 1 at 2.63 and 1 at 2.65 Å) and 1 In at 3.43 Å"}, "lowest_mixture_of_other_formulas": [{"formula": "AuGa2", "space_group": "Fm-3m", "share_of_atoms": 0.75, "formation_energy_eV_per_atom": -0.225, "structure_is_from": "the Materials Project"}, {"formula": "AuIn2", "space_group": "Fm-3m", "share_of_atoms": 0.25, "formation_energy_eV_per_atom": -0.312, "structure_is_from": "the Materials Project"}], "energy_above_that_mixture_meV_per_atom": 101}, "notes_on_the_results": {"notes": ["DFT reaches this structure both by itself and after a learned potential has taken the relaxation's first steps. No distortion of lower symmetry was looked for, except any that an order of spins or orbitals brings, so the crystal may be unstable against one.", "Another structure of this formula, one from OQMD in space group P-4m2, lies 77 meV per atom below the crystal. That structure has a formation energy of −0.223 eV per atom and 20.4 Å³ per atom, and is listed with 6 atoms in its primitive cell. On its own mesh of k-points, that structure's gap is zero in r²SCAN.", "No lower state came from starting with parallel spins."]}, "run_times": {"relaxation_and_ground_state": ["The learned potential PET-MAD, first guess at the structure, which DFT may not use (12 atoms): 13 s on 4 vCPUs (Intel Xeon).", "Our DFT code, r²SCAN single point, 2 runs (12 atoms, 48 k-points, spin-polarised): 40 s each on 4 vCPUs (Intel Xeon).", "Our DFT code, r²SCAN single point, 4 runs (12 atoms): from 5 s (160 k-points, light settings) to 31 s (396 k-points) on 16 vCPUs, summing to 74 s.", "Our DFT code, r²SCAN relaxation, 4 runs (12 atoms): from 9 s (72 k-points, 7 steps) to 1.8 min (396 k-points, 6 steps) on 16 vCPUs, summing to 2.8 min.", "Our DFT code, r²SCAN single point with band energies (12 atoms, 200 k-points, bands at 538 k-points): 34 s on 16 vCPUs (Intel Xeon).", "Our DFT code, r²SCAN single point with density of states (12 atoms, 96 k-points, 768-point k-mesh for the density of states): 31 s on 16 vCPUs (Intel Xeon).", "Our DFT code, r²SCAN+SOC single point with density of states (12 atoms, 96 k-points, 768-point k-mesh for the density of states): 3.0 min on 16 vCPUs (Intel Xeon).", "Together these used 2.3 vCPU-hours."]}}